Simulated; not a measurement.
{"material": "amorphous SiO₂/largely crystalline HfO₂ with an oxide layer of 50% Ce and 50% Te", "family": "dipole layers between amorphous silica and largely crystalline hafnia", "design": {"dopant": "Ce", "codopant": "Te", "share": 50}, "added_cations_1e14_per_cm2": {"Ce": 3.63, "Te": 3.63}, "method": "Learned potentials made this structure. NEP89 quenched the two films, and PET-MAD relaxed them, and then, with every mass set to 25 u, melted the middle of the stack at 5000 K, held it at 3200 K for 4.5 ps, cooled it to 1400 K in 9 ps and then to 100 K, and relaxed it. r²SCAN at 500 eV (PAW, Γ point, dipole correction) then relaxed it for up to 12 steps, towards 0.12 eV/Å. Atoms tagged 0 stayed where the potentials put them, and those tagged 2 moved as one body. The undoped stacks' and crystalline oxides' values were calculated beforehand in the DFT code, with the same PAW files. A threshold shift is the vacuum step of a blank, which is the same stack with a layer of HfO₂, less this stack's.", "check_against_measurements": "This method missed its check: for six elements, differences between mean shifts were 0.32 V off, where 0.25 was allowed and predicting no change gives 0.44. That supports a large change's direction, and not its size. The other quantities are unchecked. No measured shift was compared for Ce. No measured shift was compared for Te.", "limits": "There is no silicon channel, gate metal or fixed charge, and the layer was put at the interface by hand. The potentials have no explicit long-range electrostatics. PET-MAD's energies favour large dipoles more than r²SCAN's do, so it probably exaggerates differences between layers. The slab's free faces can set its gap. The melt's height is fixed by an assumed volume for each oxide, which the added thickness mostly repeats.", "note": "This is one small glass. Its step scatters from glass to glass by 0.6 to 1.2 V, depending on the layer, so only the mean of many is a prediction. A state's shares are as the DFT code divides it among the atoms, and another division would give other shares.", "zero_of_the_shifts": "The blank only adds HfO₂ to HfO₂, which should shift nothing, yet its vacuum step lies 0.26 ± 0.05 V from that of the stack with no layer, for an unknown cause. So the zero of these shifts is unsure by about that much, and those from the blank were mostly more negative than the measured ones.", "threshold_shift_of_all_cells_V": {"mean": -0.607, "standard_error": 0.07, "cells": 121, "mean_from_the_stack_with_no_layer": -0.352}, "r2SCAN": {"vacuum_step_hafnia_less_silica_eV": -0.367, "slab_gap_eV": 1.107, "highest_filled_state_shares": {"Si": 0.0, "O": 0.95, "Hf": 0.05, "Te": 0.0, "Ce": 0.0}, "lowest_empty_state_shares": {"Si": 0.0, "O": 0.04, "Hf": 0.0, "Te": 0.0, "Ce": 0.96}, "threshold_shift_V": -0.881, "largest_force_left_eV_per_angstrom": 0.106, "dopants": {"Ce": {"effective_coordination_number": 5.01, "oxygen_bond_angstrom": 2.21, "share_of_its_oxygens_on_Si": 0.42, "share_of_its_oxygens_on_Hf": 0.37}, "Te": {"effective_coordination_number": 3.25, "oxygen_bond_angstrom": 1.92, "share_of_its_oxygens_on_Si": 0.43, "share_of_its_oxygens_on_Hf": 0.36}}, "Si_O_Si_bridges": 40, "oxygens_on_one_Si": 17, "O_O_bonds": 0}, "structure_from_the_learned_potentials": {"cell_angstrom": [10.5, 10.5, 30.0], "elements": "Si O O O O O O Si O Si O O Si O Si Si O O O O O O O Si O Si Si Si O Si O O Si O Si O O O Si Si O O O O O O Si Si O O O O O O Si Si O O O O O Si Si O O O O Si O Si O Si Hf O O Hf O O Hf Hf Hf O O Hf O O Hf O O O O O O Hf Hf O O Hf O O O O O O O O Hf O O Hf O O Hf Hf O O Hf O O O O O O Hf O Hf O O O Hf O O O Hf Hf Hf Hf O O O O O Hf Hf O O O Te Ce O O O O Ce O Ce O Te Te O O O O O O O Ce Te", "tags": "111010101010111010011001010101100011111010010110000111001101001101000001211112221112221121212212111211121112221221221211222121111212212121212222111111111111111111111111", "positions_angstrom": [[6.634, 2.881, 10.963], [4.409, 10.261, 11.191], [2.827, 8.266, 11.972], [4.388, 4.452, 6.231], [4.966, 8.842, 13.31], [7.135, 4.186, 6.164], [2.912, 4.64, 12.169], [8.097, 5.47, 6.539], [7.526, 2.381, 12.186], [2.338, 1.19, 5.975], [6.376, 1.623, 9.948], [5.652, 2.505, 7.608], [6.094, 7.814, 9.683], [7.166, 6.618, 9.975], [3.99, 3.474, 12.496], [0.326, 8.301, 8.6], [8.573, 7.28, 16.585], [5.387, 7.601, 8.209], [7.51, 8.94, 7.142], [7.112, 7.397, 20.933], [4.325, 3.584, 14.064], [2.685, 3.723, 7.943], [7.8, 0.941, 7.733], [1.666, 4.813, 13.228], [9.202, 10.196, 5.587], [9.556, 0.295, 16.099], [0.176, 9.542, 5.918], [3.324, 3.622, 15.439], [9.549, 5.746, 5.838], [3.279, 0.897, 11.039], [0.796, 3.46, 13.098], [5.148, 8.707, 5.947], [6.307, 1.23, 8.38], [0.181, 9.492, 7.532], [1.596, 8.974, 11.235], [9.57, 1.511, 14.995], [9.539, 8.342, 9.564], [7.614, 9.944, 12.682], [7.33, 5.215, 9.23], [5.132, 10.328, 6.203], [2.326, 4.952, 14.756], [1.743, 5.409, 6.003], [5.978, 4.854, 8.445], [6.868, 2.125, 15.684], [0.517, 6.892, 7.81], [3.43, 1.706, 9.654], [4.277, 9.594, 14.582], [0.481, 6.482, 6.236], [0.49, 7.967, 5.45], [2.345, 2.781, 5.518], [3.814, 0.568, 5.658], [6.818, 9.229, 9.867], [1.546, 8.519, 9.686], [0.858, 6.174, 12.928], [2.765, 4.144, 6.373], [6.256, 7.944, 6.878], [7.585, 4.011, 10.272], [5.014, 7.658, 10.873], [8.501, 5.274, 8.115], [9.265, 1.176, 9.872], [6.557, 0.323, 5.54], [7.849, 10.387, 6.471], [4.361, 8.752, 11.826], [1.859, 0.102, 11.238], [1.267, 0.123, 5.346], [1.054, 2.631, 9.736], [5.297, 0.058, 7.829], [2.272, 2.344, 8.688], [1.971, 1.234, 7.559], [5.749, 4.013, 7.054], [7.004, 6.656, 6.259], [0.355, 7.585, 13.565], [9.984, 2.16, 24.219], [7.041, 9.282, 18.983], [9.569, 5.474, 18.889], [0.392, 5.615, 20.534], [9.826, 3.92, 20.898], [3.587, 3.909, 24.646], [2.144, 7.408, 23.124], [4.735, 5.657, 24.212], [3.185, 3.832, 19.289], [7.125, 3.891, 21.029], [4.606, 0.419, 20.712], [9.983, 5.66, 24.228], [5.984, 5.658, 22.627], [6.026, 0.407, 24.593], [0.489, 2.152, 20.517], [1.626, 5.442, 18.848], [8.835, 7.411, 24.654], [9.615, 9.201, 18.931], [8.838, 0.416, 24.654], [1.888, 0.335, 20.925], [8.836, 3.908, 24.649], [4.733, 9.155, 24.218], [3.217, 7.462, 19.335], [0.734, 9.153, 22.642], [1.075, 8.006, 14.914], [8.422, 0.449, 19.282], [8.544, 0.489, 17.271], [0.778, 3.911, 24.592], [2.867, 4.38, 16.98], [5.251, 3.537, 11.494], [9.886, 0.398, 20.75], [3.262, 9.156, 22.83], [0.606, 10.433, 16.202], [9.582, 2.247, 19.048], [0.495, 9.17, 20.431], [8.514, 2.161, 22.83], [0.778, 0.41, 24.592], [7.4, 7.41, 23.121], [2.76, 10.172, 14.388], [3.586, 7.408, 24.645], [9.985, 9.159, 24.229], [8.36, 3.863, 19.432], [8.513, 9.162, 22.843], [3.258, 5.658, 22.829], [5.746, 9.172, 20.523], [0.741, 2.159, 22.637], [1.907, 3.975, 20.935], [7.134, 0.432, 20.988], [0.732, 5.663, 22.64], [3.265, 2.157, 22.836], [6.027, 3.915, 24.593], [5.747, 2.127, 20.53], [3.587, 0.406, 24.649], [5.694, 5.654, 20.518], [1.901, 7.402, 20.865], [9.221, 7.308, 13.769], [4.306, 9.107, 19.018], [7.401, 0.411, 23.126], [4.625, 7.414, 20.819], [8.512, 5.661, 22.839], [6.026, 7.404, 24.588], [2.24, 9.22, 16.42], [7.398, 3.911, 23.12], [3.148, 0.432, 19.22], [4.733, 2.158, 24.225], [4.096, 8.587, 15.798], [5.987, 2.164, 22.642], [4.177, 5.681, 19.056], [0.777, 7.41, 24.602], [5.987, 9.154, 22.635], [2.149, 3.908, 23.12], [2.15, 0.407, 23.122], [7.079, 2.194, 19.016], [4.522, 2.928, 16.381], [5.318, 0.334, 14.922], [1.431, 5.65, 16.904], [7.518, 1.156, 13.976], [4.61, 3.864, 20.747], [9.905, 7.38, 20.674], [3.34, 0.338, 17.125], [7.002, 5.487, 18.991], [8.618, 9.787, 10.856], [3.29, 1.975, 12.272], [8.338, 7.407, 19.007], [0.33, 8.67, 12.251], [10.007, 2.513, 10.934], [5.381, 1.322, 16.732], [4.39, 2.154, 18.907], [1.886, 2.17, 19.062], [10.13, 1.141, 12.279], [2.402, 7.228, 17.219], [2.21, 2.445, 15.283], [1.814, 9.23, 18.758], [8.753, 9.689, 15.085], [1.143, 1.34, 13.976], [7.946, 7.964, 15.011]]}, "structure_after_r2SCAN": {"cell_angstrom": [10.5, 10.5, 30.0], "elements": "Si O O O O O O Si O Si O O Si O Si Si O O O O O O O Si O Si Si Si O Si O O Si O Si O O O Si Si O O O O O O Si Si O O O O O O Si Si O O O O O Si Si O O O O Si O Si O Si Hf O O Hf O O Hf Hf Hf O O Hf O O Hf O O O O O O Hf Hf O O Hf O O O O O O O O Hf O O Hf O O Hf Hf O O Hf O O O O O O Hf O Hf O O O Hf O O O Hf Hf Hf Hf O O O O O Hf Hf O O O Te Ce O O O O Ce O Ce O Te Te O O O O O O O Ce Te", "tags": "111010101010111010011001010101100011111010010110000111001101001101000001211112221112221121212212111211121112221221221211222121111212212121212222111111111111111111111111", "positions_angstrom": [[6.738, 2.824, 10.971], [4.465, 10.212, 11.136], [2.904, 8.218, 11.948], [4.388, 4.452, 6.231], [5.106, 8.784, 13.238], [7.135, 4.186, 6.164], [3.064, 4.576, 12.192], [8.097, 5.47, 6.539], [7.646, 2.295, 12.165], [2.338, 1.19, 5.975], [6.411, 1.582, 9.95], [5.652, 2.505, 7.608], [6.137, 7.804, 9.666], [7.209, 6.612, 9.95], [4.093, 3.37, 12.495], [0.326, 8.301, 8.6], [8.818, 7.122, 16.588], [5.387, 7.601, 8.209], [7.51, 8.94, 7.142], [7.394, 7.161, 20.91], [4.452, 3.403, 14.059], [2.685, 3.723, 7.943], [7.8, 0.941, 7.733], [1.836, 4.734, 13.27], [9.202, 10.196, 5.587], [9.77, 0.133, 16.065], [0.176, 9.542, 5.918], [3.474, 3.442, 15.449], [9.549, 5.746, 5.838], [3.321, 0.835, 10.987], [0.955, 3.388, 13.126], [5.148, 8.707, 5.947], [6.307, 1.23, 8.38], [0.181, 9.492, 7.532], [1.649, 8.901, 11.228], [9.764, 1.354, 14.963], [9.556, 8.44, 9.578], [7.793, 9.936, 12.625], [7.337, 5.196, 9.232], [5.132, 10.328, 6.203], [2.506, 4.816, 14.792], [1.743, 5.409, 6.003], [5.978, 4.854, 8.445], [7.034, 2.006, 15.676], [0.517, 6.892, 7.81], [3.45, 1.669, 9.613], [4.416, 9.492, 14.533], [0.481, 6.482, 6.236], [0.49, 7.967, 5.45], [2.345, 2.781, 5.518], [3.814, 0.568, 5.658], [6.838, 9.229, 9.848], [1.561, 8.45, 9.676], [1.062, 6.107, 12.963], [2.765, 4.144, 6.373], [6.256, 7.944, 6.878], [7.618, 3.993, 10.264], [5.062, 7.6, 10.84], [8.501, 5.274, 8.115], [9.236, 1.46, 9.838], [6.557, 0.323, 5.54], [7.849, 10.387, 6.471], [4.431, 8.707, 11.788], [1.913, 0.028, 11.194], [1.267, 0.123, 5.346], [1.117, 2.66, 9.78], [5.297, 0.058, 7.829], [2.272, 2.344, 8.688], [1.971, 1.234, 7.559], [5.749, 4.013, 7.054], [7.004, 6.656, 6.259], [0.507, 7.501, 13.583], [10.282, 1.928, 24.204], [7.334, 9.05, 18.973], [9.902, 5.237, 18.846], [0.673, 5.39, 20.543], [10.107, 3.691, 20.884], [3.884, 3.676, 24.631], [2.441, 7.175, 23.109], [5.032, 5.425, 24.197], [3.477, 3.616, 19.282], [7.419, 3.665, 21.006], [4.894, 0.201, 20.702], [10.28, 5.427, 24.213], [6.282, 5.426, 22.612], [6.324, 0.175, 24.578], [0.776, 1.928, 20.505], [1.946, 5.265, 18.878], [9.132, 7.178, 24.64], [9.919, 8.99, 18.906], [9.135, 0.184, 24.639], [2.18, 0.086, 20.905], [9.133, 3.676, 24.634], [5.031, 8.922, 24.203], [3.517, 7.224, 19.321], [1.031, 8.92, 22.628], [1.232, 7.955, 14.922], [8.713, 0.218, 19.259], [8.749, 0.29, 17.232], [1.075, 3.678, 24.577], [3.047, 4.172, 16.995], [5.352, 3.455, 11.505], [10.172, 0.177, 20.738], [3.559, 8.924, 22.815], [0.828, 10.318, 16.199], [9.899, 2.02, 19.013], [0.775, 8.946, 20.421], [8.811, 1.928, 22.815], [1.075, 0.177, 24.577], [7.697, 7.177, 23.106], [2.947, 10.146, 14.29], [3.884, 7.175, 24.63], [10.282, 8.926, 24.214], [8.664, 3.636, 19.41], [8.81, 8.929, 22.828], [3.556, 5.426, 22.814], [6.041, 8.942, 20.509], [1.038, 1.926, 22.622], [2.197, 3.757, 20.916], [7.428, 0.201, 20.964], [1.03, 5.43, 22.626], [3.562, 1.924, 22.821], [6.325, 3.682, 24.578], [6.061, 1.901, 20.522], [3.884, 0.173, 24.634], [6.002, 5.424, 20.502], [2.194, 7.196, 20.837], [9.402, 7.121, 13.819], [4.593, 8.883, 18.999], [7.698, 0.178, 23.111], [4.909, 7.18, 20.792], [8.809, 5.428, 22.824], [6.324, 7.172, 24.573], [2.394, 9.029, 16.445], [7.695, 3.678, 23.106], [3.437, 0.201, 19.248], [5.03, 1.925, 24.21], [4.181, 8.425, 15.692], [6.284, 1.932, 22.627], [4.491, 5.454, 19.021], [1.074, 7.178, 24.587], [6.285, 8.921, 22.62], [2.446, 3.675, 23.105], [2.447, 0.174, 23.107], [7.388, 1.977, 19.014], [4.675, 2.71, 16.357], [5.516, 0.15, 14.954], [1.617, 5.437, 16.97], [7.645, 1.081, 14.032], [4.9, 3.628, 20.718], [10.189, 7.155, 20.654], [3.628, 0.173, 17.099], [7.313, 5.254, 18.976], [8.616, 9.998, 10.742], [3.356, 1.9, 12.23], [8.629, 7.179, 18.993], [0.438, 8.595, 12.294], [10.096, 2.63, 10.99], [5.493, 1.109, 16.784], [4.703, 1.92, 18.86], [2.201, 1.942, 19.074], [10.273, 1.162, 12.176], [2.583, 7.018, 17.188], [2.324, 2.3, 15.28], [2.1, 9.04, 18.691], [8.991, 9.519, 15.039], [1.3, 1.219, 13.922], [8.154, 7.814, 15.047]]}, "run_times": ["melt and quench of 2 cells with the learned potential PET-MAD, 64 runs (168 atoms): 3,313 to 7,117 s each on 4 vCPUs (AMD EPYC).", "r²SCAN relaxation, 127 runs (168 atoms): 425 to 18,325 s each on 16 vCPUs (AMD EPYC, Intel Xeon).", "HSE06 single point, 4 runs (168 atoms): 764 to 3,109 s each on 16 vCPUs (AMD EPYC, Intel Xeon)."]}